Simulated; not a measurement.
{"formula": "Sr2Co(PO4)2", "space_group": "P2_1/c", "property": "orbital make-up of the electronic states", "method": {"name": "r²SCAN+U (U = 2.3 eV on Co), with Löwdin's projections of the states", "program": "our DFT code", "known_error": "In our tests on eleven compounds of Cr to Ni, VASP's U, which acts on other orbitals than our DFT code's, gave the d states 1 to 9 points more of the valence edge, in one made the lowest empty state another band's, and moved the d states' centre up by up to 0.4 eV and the anion's p down by up to 0.6 in the five where those were compared, while another choice of orbitals often changes a share by 10 to 60% of itself."}, "notes": ["Our DFT code projects the states on free atoms' orbitals, made orthogonal by Löwdin's method, and our own script averages over energy, so counts and shares are approximate.", "A shell's centre is the mean energy of the middle 80% of its filled states, over all its element's atoms, and its marks are the means around their 10% and 90% points. Its count includes its share of the bonds, so a formally empty shell has one too.", "What a shell has below the lowest energy that is counted, as in the 2s bands of N, O and F, is left out, so its count can be short.", "Energies are from the valence-band top, and states are counted down to −12 eV. A shell may have gaps between its marks, so its centre is a mean and needn't be a level. Weight in a distant band can pull a mark far out, and the centre too.", "The U lowers the filled states of the shell that it acts on and raises the empty ones, so these figures depend on its size.", "The shares of the highest filled and the lowest empty state are means over any states that are degenerate with them. Those within 0.3 eV can differ, since a flatter band nearby can outweigh that state.", "The rest of the states lies in shells that aren't named, such as most elements' outer s, or in no orbital, as between the atoms. Most metals' empty p shells aren't projected on, so their neighbours' counts and shares take in part of that weight.", "The empty d shell of Sr is projected on for the shares, and not for the counts.", "The d shell of Sr is wide enough to take in part of the neighbours' states, so its weight in the filled states can be too high.", "The remaining notes are on the crystal's structure and ground state.", "In our tests on oxides, the gap in r²SCAN with a U missed measured ones by 0.5 eV on average, and was about as often too wide as too narrow.", "r²SCAN+U can choose the wrong magnetic order, or give one to a crystal that really has none."], "caution": "The crystal's structure or ground state is in some doubt; see the notes after the results.", "values": {"filled_shells": {"Co 3d": {"electrons_per_atom": 7.2, "centre_eV": -2.27, "lower_mark_eV": -5.1, "upper_mark_eV": -0.2}, "P 3p": {"electrons_per_atom": 1.0, "centre_eV": -5.34, "lower_mark_eV": -6.2, "upper_mark_eV": -3.1}, "O 2p": {"electrons_per_atom": 5.1, "centre_eV": -3.1, "lower_mark_eV": -6.3, "upper_mark_eV": -0.9}}, "shares_within_0.3_eV_of_the_valence_band_top_percent": {"Co 3d": 62, "O 2p": 36, "Sr 4d": 1, "the rest": 1}, "shares_within_0.3_eV_of_the_conduction_band_bottom_percent": {"Co 3d": 94, "O 2p": 3, "Sr 4d": 1, "the rest": 2}, "shares_of_the_highest_filled_state_percent": {"Co 3d": 49, "O 2p": 48, "Sr 4d": 1, "the rest": 2}, "shares_of_the_lowest_empty_state_percent": {"Co 3d": 95, "O 2p": 3, "Sr 4d": 1, "the rest": 1}, "other_spins_edge_below_the_valence_band_top_eV": 0.02, "other_spins_edge_above_the_conduction_band_bottom_eV": 0.01, "top_and_bottom_have_opposite_spins": true}, "structure": {"cell": {"a": 11.716, "b": 10.018, "c": 9.068, "beta": 97.35}, "sites": [["Sr", "4e", 0.1515, 0.1497, 0.6677], ["Sr", "4e", 0.1896, 0.728, 0.3376], ["Sr", "4e", 0.4946, 0.6139, 0.6965], ["Co", "2a", 0, 0, 0], ["Co", "4e", 0.3239, 0.1092, 0.3734], ["P", "4e", 0.0417, 0.0699, 0.2928], ["P", "4e", 0.2868, 0.0729, 0.9903], ["P", "4e", 0.3737, 0.6032, 0.0645], ["O", "4e", 0.0207, 0.1549, 0.1452], ["O", "4e", 0.0576, 0.575, 0.7393], ["O", "4e", 0.0657, 0.5843, 0.1296], ["O", "4e", 0.1485, 0.124, 0.3898], ["O", "4e", 0.165, 0.0199, 0.9318], ["O", "4e", 0.2951, 0.7106, 0.1154], ["O", "4e", 0.2918, 0.1281, 0.1478], ["O", "4e", 0.3161, 0.1864, 0.8848], ["O", "4e", 0.3412, 0.0414, 0.6041], ["O", "4e", 0.3605, 0.6043, 0.8913], ["O", "4e", 0.3735, 0.5389, 0.4723], ["O", "4e", 0.5022, 0.132, 0.3637]], "relaxed_in": "r²SCAN+U (U = 2.3 eV on Co)", "starting_structure": "a measured one from the Crystallography Open Database"}, "ground_state": {"method": "r²SCAN+U", "program": "our DFT code", "energy_above_hull_meV_per_atom": 0, "magnetic_order": "ferrimagnetic", "kind_of_order_is_decided_in_this_method": false}, "notes_on_the_results": {"notes": ["The remaining notes are on the crystal's structure and ground state.", "The magnetic order is undecided, since the lowest states are too close to rank with confidence.", "The electrons with a U may settle in several states, and this is the lowest that a search found in this cell."]}, "run_times": {"this_property": ["Our DFT code, r²SCAN+U single point with density of states, 2 runs (78 atoms, 3×3×3 k-mesh, 210-point k-mesh for the density of states, spin-polarised): 34 to 40 min each on 16 vCPUs (AMD EPYC).", "Of these, the runs added for the analysis of the shells (methods run: r²SCAN+U) used 9.0 vCPU-hours.", "Of these, the runs added for the analysis of the band edges (methods run: r²SCAN+U) used 11 vCPU-hours.", "A calculation may also rest on runs that weren't added for it."]}}